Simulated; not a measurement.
{"material": "LuAu2In", "space_group": "Fm-3m (225)", "method": "Plane-wave PAW DFT in our DFT code, on a perfect, fully ordered crystal, which may really be disordered, or stable only at another pressure or temperature. The main method, r²SCAN, relaxed it at 0 K within its space group, and searched its primitive cell for a lower electronic or magnetic state. Its Fermi surface is in r²SCAN, PBEsol, LAK (the meta-GGA of Lebeda, Aschebrock and Kümmel), HSE06 and r²SCAN with spin–orbit coupling, all from that structure and any moments, with no further search. Spin–orbit coupling is left out unless it's named. The interpolated bands were cut into sheets at a row of energies, for a thermal mean at 295 K, and Chambers's formula was summed over the electrons' semiclassical orbits on them, without magnetic breakdown. Except in any section on phonons, the scattering isn't calculated. Every state is assumed to have either the same mean free path λ or the same relaxation time, whose size then cancels from the weak-field Hall coefficient. In r²SCAN, PBEsol, LAK, HSE06 and r²SCAN with spin–orbit coupling the sheets are the program's coarser ones, since the run with the usual ones failed. The Hall tensors for assumed scattering in r²SCAN, PBEsol, LAK, HSE06 and r²SCAN with spin–orbit coupling, at 295 K, and any bands' parts of them, come instead from further runs, in which our own code summed the weak-field limit of Chambers's formula over the sheets' triangles, with no orbits. Those sheets were cut at the usual accuracy, though in r²SCAN, PBEsol, LAK, HSE06 and r²SCAN with spin–orbit coupling without the program's optional refinement.", "definitions": "The Hall tensor R is that of E = (R B) × J, and is negative for electrons. Its mean is a third of its trace. The Hall density is 1/|eR|, from that mean, and counts the carriers only for a single round pocket. ρλ is the resistivity times an equal path, and its mean is that of the mean conductivity. The Hall mobility is the size of the mean R over the mean resistivity, so in an anisotropic metal it mixes directions. It's left out where the anisotropy is extreme, or puts it above the mobility for every choice of axes. The ballistic conductance is per area of the named plane. x lies along a, y in the plane of a and b, and z at right angles to both.", "tests": "Our tests, as shares of a Hall tensor's largest component (or of 0.5e-10 m³/C, if that is more), for assumed scattering: in the main method, finer meshes and sheets moved about 4,000 metals' tensors at 0 K by a median 0.3%, about one in 100 by over 10%, and the worst by 56%. Our own sum over the triangles stands in for the orbits where the usual sheets failed, where ρλ differs over tenfold between directions, or where the tensors at 0 and 295 K lie very far apart. In PBEsol, VASP with BoltzTraP2 repeated 131 cells of up to 8 atoms within a median 2.5% for equal paths and 5% for equal times, though a tenth were over about 20% off, and the worst 73%. The finer settings moved the mean transverse magnetoresistance at 100 T nm by a median 0.3% of itself and up to 20%, where it's over 0.001%. HSE06's k-mesh is twice as coarse as the others', and neither it nor the phonons' meshes were tested.", "lab_check": "Our Hall coefficients missed their lab check, which was fixed beforehand for equal paths. In 15 nonmagnetic compounds at room temperature, two of them silicides and none an aluminide, the main method's differed from the measured ones by a median 59%, with one sign wrong, and 5 of 14 elements' signs were wrong too. For equal times the compounds' differed by 57%, with no sign wrong. With the phonons' own scattering they differed by 39%, with no sign wrong, in the 14 that gave a value. Most of the measurements are of films or were read off figures, and three doubtful ones were left out. Other studies of three of our worst misses, which we looked for only afterwards, differ from those used by up to tenfold and lie nearer to ours, so these figures may overstate our errors up to twofold.", "series": ["Crystals in Fm-3m with 2 Au, 1 In and 1 X in the primitive cell: Hall coefficients", "Crystals in Fm-3m with 1 In, 1 Lu and 2 X in the primitive cell: Hall coefficients"], "doubts": ["Some of these results are doubtful; see the notes after them."], "with_the_phonons'_scattering": {"method": "The linearised Boltzmann equation was solved at 295 K, at each functional's own 0 K lattice and without spin–orbit coupling, with harmonic phonons and their couplings from density-functional perturbation theory. It leaves out thermal expansion, anharmonicity, defects and all other scattering. The mean free path is ρλ over the resistivity, averaged over three axes.", "doubts": ["Some of these results are doubtful; see the notes after them."], "by_method": {"r²SCAN": {"Hall_coefficient_1e-10_m3_C": 0.133, "resistivity_uohm_cm": 17.3, "mean_free_path_nm": 6.31, "Hall_mobility_cm2_V_s": 0.77, "cell_lengths_A": [6.862, 6.862, 6.862]}, "PBEsol": {"Hall_coefficient_1e-10_m3_C": 0.187, "resistivity_uohm_cm": 16.4, "mean_free_path_nm": 6.54, "Hall_mobility_cm2_V_s": 1.1, "cell_lengths_A": [6.809, 6.809, 6.809]}, "RPBE": {"Hall_coefficient_1e-10_m3_C": 0.074, "resistivity_uohm_cm": 16.6, "mean_free_path_nm": 6.49, "Hall_mobility_cm2_V_s": 0.45, "cell_lengths_A": [7.008, 7.008, 7.008]}}, "the_resistivity's_lab_check": "This method missed its lab check. At room temperature the main method differed from the measured phonon-limited resistivities of 10 compounds by a factor of 1.6 on average (7 too low). Studies of one compound can differ by 70%. It differed from 16 less certain values, most of which include defects' resistance, by a factor of 1.9 on average (15 too low).", "notes_on_the_results": {"doubts": ["In r²SCAN, PBEsol and RPBE the program puts the Hall tensor's numerical error at over 5%.", "In r²SCAN and PBEsol the program warned that its phonons hadn't converged with their meshes."]}}, "Hall_coefficient_at_295_K_for_assumed_scattering_1e-10_m3_C": {"r²SCAN": {"equal_mean_free_paths": 0.949, "equal_relaxation_times": -0.135}, "PBEsol": {"equal_mean_free_paths": 0.975, "equal_relaxation_times": -0.085}, "LAK": {"equal_mean_free_paths": 0.937, "equal_relaxation_times": -0.211}, "HSE06": {"equal_mean_free_paths": 0.724, "equal_relaxation_times": -0.086}, "r²SCAN with spin–orbit coupling": {"equal_mean_free_paths": -0.747, "equal_relaxation_times": -0.982}}, "its_mean_for_equal_paths": {"sign": "The methods disagree on its sign.", "range_across_methods_1e-10_m3_C": 1.72, "as_percent_of_their_mean_size": 200.0, "equal_times_give_the_opposite_sign_in": ["r²SCAN", "PBEsol", "LAK", "HSE06"]}, "by_band_in_r²SCAN_for_equal_paths": {"about": "The bands near the Fermi level, upwards in energy, but for those with next to no part. Two that a screw axis sticks together on a face of the zone count as one.", "bands": [{"percent_of_the_conductivity": 1.4, "part_of_the_mean_Hall_coefficient_1e-10_m3_C": 0.91}, {"percent_of_the_conductivity": 57.6, "part_of_the_mean_Hall_coefficient_1e-10_m3_C": 1.92}, {"percent_of_the_conductivity": 41.0, "part_of_the_mean_Hall_coefficient_1e-10_m3_C": -1.89}]}, "magnetoresistance": {"about": "The rise of the resistivity in a field, in % and to no finer than 0.001, for equal paths. It depends only on the field times the path. A mean is over fields and currents along x, y and z. These values have no lab check.", "transverse_mean": {"r²SCAN": {"100 T nm": 2.0, "1000 T nm": 47.0}, "PBEsol": {"100 T nm": 2.0, "1000 T nm": 47.0}, "LAK": {"100 T nm": 2.0, "1000 T nm": 47.0}, "HSE06": {"100 T nm": 1.8, "1000 T nm": 46.0}, "r²SCAN with spin–orbit coupling": {"100 T nm": 1.2, "1000 T nm": 38.0}}, "longitudinal_mean": {"r²SCAN": {"100 T nm": 1.5, "1000 T nm": 20.0}, "PBEsol": {"100 T nm": 1.4, "1000 T nm": 21.0}, "LAK": {"100 T nm": 1.5, "1000 T nm": 22.0}, "HSE06": {"100 T nm": 1.3, "1000 T nm": 20.0}, "r²SCAN with spin–orbit coupling": {"100 T nm": 0.69, "1000 T nm": 18.0}}}, "Fermi_surface": {"r²SCAN": {"rho_lambda_1e-16_ohm_m2": 10.9, "mean_speed_1e5_m_s": 10.3, "ballistic_conductance_1e15_S_m2": {"(001)": 0.67, "(110)": 0.677, "(111)": 0.716}}, "PBEsol": {"rho_lambda_1e-16_ohm_m2": 10.8, "mean_speed_1e5_m_s": 9.81, "ballistic_conductance_1e15_S_m2": {"(001)": 0.682, "(110)": 0.689, "(111)": 0.727}}, "LAK": {"rho_lambda_1e-16_ohm_m2": 11.0, "mean_speed_1e5_m_s": 10.4, "ballistic_conductance_1e15_S_m2": {"(001)": 0.662, "(110)": 0.671, "(111)": 0.71}}, "HSE06": {"rho_lambda_1e-16_ohm_m2": 11.7, "mean_speed_1e5_m_s": 11.2, "ballistic_conductance_1e15_S_m2": {"(001)": 0.622, "(110)": 0.629, "(111)": 0.67}}, "r²SCAN with spin–orbit coupling": {"rho_lambda_1e-16_ohm_m2": 11.5, "mean_speed_1e5_m_s": 10.1, "ballistic_conductance_1e15_S_m2": {"(001)": 0.635, "(110)": 0.645, "(111)": 0.677}}}, "at_0_K": {"Hall_coefficient_1e-10_m3_C": {"r²SCAN": {"equal_mean_free_paths": 0.988, "equal_relaxation_times": -0.117}}, "largest_change_of_a_component_with_finer_meshes_and_sheets_in_r²SCAN": {"equal_mean_free_paths": {"1e-10_m3_C": 0.002, "percent_of_the_largest_component": 0.2}, "equal_relaxation_times": {"1e-10_m3_C": 0.0, "percent_of_the_largest_component": 0.2}}}, "copper_calculated_likewise": {"Hall_coefficient_at_295_K_1e-10_m3_C": {"with_the_phonons'_scattering": {"r²SCAN": -0.399, "PBEsol": -0.389, "RPBE": -0.477}, "equal_mean_free_paths": {"r²SCAN": -0.357, "PBEsol": -0.358, "LAK": -0.35, "HSE06": -0.375}, "equal_relaxation_times": {"r²SCAN": -0.452, "PBEsol": -0.453, "LAK": -0.444, "HSE06": -0.472}}, "transverse_magnetoresistance_at_100_T_nm_percent": {"r²SCAN": 0.027, "PBEsol": 0.027, "LAK": 0.027, "HSE06": 0.028}}, "structure_in_r²SCAN": {"conventional_cell": {"lengths_A": [6.8625, 6.8625, 6.8625], "angles_deg": [90.0, 90.0, 90.0]}, "primitive_vectors_A": [[0.0, 3.4312, 3.4312], [3.4312, 0.0, 3.4312], [3.4312, 3.4312, 0.0]], "fractional_sites": [["Lu", 0.0, 0.0, 0.0], ["Au", 0.25, 0.25, 0.25], ["Au", 0.75, 0.75, 0.75], ["In", 0.5, 0.5, 0.5]]}, "notes_on_the_results": {"doubts": ["The mean Hall coefficient's sign depends on the scattering: r²SCAN's for equal paths is the opposite of that for equal times, and so may be wrong.", "In r²SCAN its bands' parts of the mean Hall coefficient for equal paths nearly cancel, so unequal scattering could change even its sign."]}, "run_times": ["r²SCAN relaxation of the crystal, with a search for lower electronic states, in our DFT code (4 atoms): 39 s on 32 vCPUs (Intel Xeon).", "r²SCAN Fermi sheets at 295 K, with their orbits in a magnetic field, in our DFT code, in which at least one calculation stopped for want of memory: 272 s on 16 vCPUs (Intel Xeon).", "r²SCAN Fermi sheets at 295 K, with their orbits in a magnetic field, in our DFT code (4 atoms): 91 s on 16 vCPUs (Intel Xeon).", "r²SCAN Fermi sheets at 0 K, with their orbits in a magnetic field, in our DFT code, 2 runs (4 atoms): 18 to 46 s each on 16 vCPUs (AMD EPYC, AMD EPYC 9R45).", "PBEsol Fermi sheets at 295 K, with their orbits in a magnetic field, in our DFT code, in which at least one calculation stopped for want of memory: 479 s on 16 vCPUs (Intel Xeon).", "PBEsol Fermi sheets at 295 K, with their orbits in a magnetic field, in our DFT code (4 atoms): 61 s on 16 vCPUs (Intel Xeon).", "LAK Fermi sheets at 295 K, with their orbits in a magnetic field, in our DFT code, in which at least one calculation stopped for want of memory: 240 s on 16 vCPUs (Intel Xeon).", "LAK Fermi sheets at 295 K, with their orbits in a magnetic field, in our DFT code (4 atoms): 44 s on 16 vCPUs (Intel Xeon).", "HSE06 Fermi sheets at 295 K, with their orbits in a magnetic field, in our DFT code, in which at least one calculation stopped for want of memory: 196 s on 16 vCPUs (Intel Xeon).", "HSE06 Fermi sheets at 295 K, with their orbits in a magnetic field, in our DFT code (4 atoms): 59 s on 16 vCPUs (AMD EPYC 9755).", "r²SCAN with spin–orbit coupling Fermi sheets at 295 K, with their orbits in a magnetic field, in our DFT code, in which at least one calculation stopped for want of memory: 55 s on 16 vCPUs (Intel Xeon).", "r²SCAN with spin–orbit coupling Fermi sheets at 295 K, with their orbits in a magnetic field, in our DFT code (4 atoms): 39 s on 16 vCPUs (AMD EPYC 9755).", "r²SCAN phonons and their Hall coefficient, in our DFT code (4 atoms): 1,051 s on 32 vCPUs (Intel Xeon).", "PBEsol relaxation of the crystal, with a search for lower electronic states, in our DFT code (4 atoms): 34 s on 32 vCPUs (Intel Xeon).", "PBEsol phonons and their Hall coefficient, in our DFT code (4 atoms): 568 s on 32 vCPUs (AMD EPYC).", "RPBE relaxation of the crystal, with a search for lower electronic states, in our DFT code (4 atoms): 27 s on 32 vCPUs (AMD EPYC).", "RPBE phonons and their Hall coefficient, in our DFT code (4 atoms): 856 s on 32 vCPUs (Intel Xeon).", "r²SCAN Fermi sheets at 295 K, for the sum over their triangles, in our DFT code (4 atoms): 90 s on 16 vCPUs (Intel Xeon).", "PBEsol Fermi sheets at 295 K, for the sum over their triangles, in our DFT code (4 atoms): 87 s on 16 vCPUs (AMD EPYC).", "LAK Fermi sheets at 295 K, for the sum over their triangles, in our DFT code (4 atoms): 249 s on 16 vCPUs (Intel Xeon).", "HSE06 Fermi sheets at 295 K, for the sum over their triangles, in our DFT code (4 atoms): 96 s on 16 vCPUs (AMD EPYC).", "r²SCAN with spin–orbit coupling Fermi sheets at 295 K, for the sum over their triangles, in our DFT code (4 atoms): 34 s on 16 vCPUs (AMD EPYC)."]}